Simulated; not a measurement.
{"formula": "Y3In2Te6", "space_group": "C2/m", "property": "orbital make-up of the electronic states", "method": {"name": "r²SCAN+rVV10, with Löwdin's projections of the states", "program": "our DFT code", "known_error": "In our tests on 61 crystals, our DFT code and VASP agreed within 0.05 eV on a centre and 1 point on a share nine times in ten, but another choice of orbitals often changes a share by 10 to 60% of itself, and typically moves a centre by 0.1 eV, or by 0.3 for an early metal's d and 0.7 for a metal's p."}, "notes": ["Our DFT code projects the states on free atoms' orbitals, made orthogonal by Löwdin's method, and our own script averages over energy, so counts and shares are approximate.", "A shell's centre is the mean energy of the middle 80% of its filled states, over all its element's atoms, and its marks are the means around their 10% and 90% points. Its count includes its share of the bonds, so a formally empty shell has one too.", "Energies are from the Fermi level, and states are counted down to −17 eV. A shell may have gaps between its marks, so its centre is a mean and needn't be a level. Weight in a distant band can pull a mark far out, and the centre too.", "Densities of states are of both spins, and are converged to about 5%, except beside narrow peaks and in dips. Those at the Fermi level are averaged over about 0.1 eV, so beside a steep edge they take in its tail.", "The rest of the states lies in shells that aren't named, such as most elements' outer s, or in no orbital, as between the atoms. Most metals' empty p shells aren't projected on, so their neighbours' counts and shares take in part of that weight.", "The d shell of Y is wide enough to take in part of the neighbours' states, so its weight in the filled states and at the Fermi level can be too high.", "These states are calculated without spin–orbit coupling, which would split In 5p and Te 5p."], "structure": {"cell": {"a": 7.527, "b": 13.041, "c": 8.002, "beta": 108.32}, "sites": [["Y", "2a", 0, 0, 0], ["Y", "4g", 0, 0.3327, 0], ["In", "4h", 0, 0.1668, 0.5], ["Te", "4i", 0.253, 0, 0.7669], ["Te", "8j", 0.244, 0.1677, 0.2353]], "relaxed_in": "r²SCAN+rVV10", "starting_structure": "a calculated one from the Alexandria database"}, "values": {"filled_shells": {"Y 4d": {"electrons_per_atom": 1.9, "centre_eV": null, "lower_mark_eV": null, "upper_mark_eV": -0.8}, "In 5s": {"electrons_per_atom": 1.7, "centre_eV": -3.57, "lower_mark_eV": -6.6, "upper_mark_eV": -0.2}, "In 5p": {"electrons_per_atom": 1.3, "centre_eV": null, "lower_mark_eV": null, "upper_mark_eV": -2.1}, "Te 5s": {"electrons_per_atom": 1.7, "centre_eV": -10.88, "lower_mark_eV": -11.3, "upper_mark_eV": -9.5}, "Te 5p": {"electrons_per_atom": 4.5, "centre_eV": -2.39, "lower_mark_eV": -4.2, "upper_mark_eV": -1.1}}, "states_at_the_fermi_level_per_eV_per_atom": 0.37, "mean_states_per_eV_per_atom_in_ranges_from_the_fermi_level": {"−1.5 to 0 eV": 0.43, "−0.3 to 0 eV": 0.37, "0 to 0.3 eV": 0.22, "0 to 1.5 eV": 0.12}, "shares_at_the_fermi_level_percent": {"Te 5p": 38, "In 5s": 35, "Y 4d": 20, "Te 5s": 2, "In 5p": 1, "the rest": 3}, "states_at_the_fermi_level_per_eV_per_atom_of_its_element": {"Y 4d": 0.28, "In 5s": 0.72, "In 5p": 0.021, "Te 5s": 0.017, "Te 5p": 0.26}}, "ground_state": {"method": "r²SCAN+rVV10", "program": "our DFT code", "energy_above_hull_meV_per_atom": 59, "magnetic_order": "none"}, "notes_on_the_results": {"notes": ["Part of Y 4d lies far down, among the s bands, which pull its lower mark down to −9.2 eV, and can pull its centre too, which comes out at −2.82 eV, so neither is given as a value.", "Part of In 5p lies far down, among the s bands, which pull its lower mark down to −11.0 eV, and can pull its centre too, which comes out at −4.72 eV, so neither is given as a value.", "Within 1.5 eV of the Fermi level the density of states, per eV and atom and averaged over about 0.1 eV, is highest (0.80) at the lower end of that range. Unaveraged, it is under 0.002, as in a gap or a very light band, from about +0.93 to +1.13 eV."]}, "run_times": {"this_property": ["Our DFT code, r²SCAN+rVV10 single point with density of states (11 atoms, 180 k-points, 1,089-point k-mesh for the density of states): 68 s on 16 vCPUs (AMD EPYC)."]}}